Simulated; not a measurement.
{"film": "amorphous GeS₂", "gas": "Kr", "method": "Plane-wave PAW DFT in VASP 6.6.1, at Γ, in fixed periodic cells with one neutral molecule or atom of the gas. The learned potential PET-MAD-S 1.6, with D3, proposed the sites and paths, and chose the optimiser's steps. Any structure here was then relaxed on r²SCAN+rVV10's own forces, with a cutoff of 400 eV and VASP's standard PAW datasets for most non-metals. Those settings also gave the vibrations, and leave multiple bonds such as N₂'s about 1% too long. Energies are single points at those structures, with more accurate datasets and a cutoff of 600 eV, in r²SCAN+rVV10, rev-vdW-DF2, PBE0-D3(BJ) and r²SCAN. The last lacks long-range dispersion, and any of them may prefer another site or path than the first's. Spin is assumed to be absent. Energies have no zero-point or thermal term, unless they say so.", "cells": "The film is modelled by 6 periodic cells, with no surface, which were chosen from 10 for a low energy and a wide gap. First a learned NEP potential quenched them from the melt at a median of about 0.5 K/ps under 0.3 GPa, and the learned PET-MAD-S 1.6 annealed those. r²SCAN, in an earlier build of our DFT code, then aged each by keeping whichever of over 100 local disturbances lowered it, and r²SCAN+rVV10 relaxed it to zero stress. This case tried 5 of them, with their atoms relaxed again in VASP.", "check_against_measurements": "This case has no verdict of its own. r²SCAN+rVV10's medians, with zero-point energy, were compared with measurements by marks that were set beforehand. Plain, melt-quenched amorphous SiO₂ passes, against silica glass. For He, Ne, H₂, O₂, Ar and N₂ the barriers to diffusion are off by 0.11 eV (14%) on average, and the permeabilities, at 200 to 1,000 °C, by a factor of 5. With Kr too, the permeabilities' activation energies are off by 0.16 eV (19%). Ar's barriers are too high, and O₂'s and N₂'s too low. SiO₂ of ordinary density that was built by bond switching is too open: its permeabilities are about 30 times too high, and their activation energies just miss their mark of 25%. A looser set of four barriers to diffusion, whose real films may differ from these cells, is off by 44%, and misses its mark of 35%. He's in amorphous ZrSiO₄ is within 1%, and water's is too low by under 10% in SiO₂ and by about a quarter in porous SiCOH, but H₂'s in hydrogenated carbon is six times too high. Against membranes that probably have pores or defects, with no mark, the activation energies of He and H₂ in SiC:H are six to eight times too high, and in the most methylated SiCOH, He's is about 20% too high and CO₂'s a third of the measured one. So a deposited film may pass a gas far more easily than these cells do.", "known_errors": "These are of the barrier to permeation in r²SCAN+rVV10, with percentages of the values' mean size. A case's cells scatter by 0.42 eV (37%) on average, as a standard deviation, so a median of five is itself rough. In cells of 22 films, nearly all of light elements, eight k-points or single points in a second code (our DFT code) each moved it by under 0.01 eV (under 1%) on average. Relaxing at the final settings moved it by 0.02 eV (1%), mostly through one cell that fell by a fifth. In the learned potential, eight copies of the cell with one molecule lowered it by 0.04 eV (3%) on average, and by up to 0.12 eV, in the 20 that converged. A harder search from another seed gave the same value, to 0.03 eV, in 24 of 28 cells, a lower one in two, a higher one in one, and no path in one. ", "film_alone": {"atoms_in_a_cell": {"Ge": 34, "S": 68}, "density_g_per_cm3": 2.72, "median_gap_at_Γ_eV": {"r²SCAN+rVV10": 1.5, "rev-vdW-DF2": 1.31, "PBE0-D3(BJ)": 2.79, "r²SCAN": 1.51}}, "definitions": "A cell's path is the lowest that was found on which the gas can go on without end, in any one direction, through the periodic film. A window is a narrow place between two voids, and a top is a maximum of the energy along a path. The barrier to permeation is the highest top's energy minus the free gas's, and is negative where the whole path lies below that. The barrier to diffusion is that top's energy minus the cell's lowest site's, for a gas that has come to equilibrium among the sites. The gas has to stay whole, with no new covalent bond, though it may bind to a metal's ion, and H₂O, NH₃, HF and H₂ to any cation. Nothing here includes pinholes, cracks, grain boundaries, pores wider than a cell or transport after a reaction, any of which can carry far more in a real film. The potential searched the windows, dropping any hop in which the gas reacts, and it alone shows that a path joins up. DFT converged those of its tops that could be the highest, and their rivals, and then relaxed to both sides of the highest. A ring is a loop of the film's bonds at that top. The gas is followed in straight lines from the top to the minima on both sides, and may cross the smallest ring well before or after the top, which counts only if that ring is still whole. A larger ring is also named if one was found around the gas at the top. A top's lowest vibration is taken for the one along the path, and is left out. The gas's vibrations are harmonic, with the film held. One whose force constant is negative or under 0.05 eV/Å² is listed as soft, and is raised to that wherever it's used. The film's strain energy is that of its atoms as they stand, with the gas taken away, minus the relaxed film's. Two of the film's atoms count as bonded up to 0.33 Å beyond their covalent radii's sum, but not a metal to a metal, Si or Ge, nor two cations that only share an edge. A bond is listed as broken or made only if their distance also changes by more than 0.5 Å.", "cells_with_a_value": 5, "doubts": ["Some of these results are doubtful; see the notes after them."], "median_barrier_to_permeation_eV": {"r²SCAN+rVV10": 0.67, "rev-vdW-DF2": 0.66, "PBE0-D3(BJ)": 0.52, "r²SCAN": 0.95}, "methods_with_dispersion_agree_on_that": {"on_the_sign": true, "spread_eV": 0.15, "as_a_percent_of_r²SCAN+rVV10's": 22}, "median_barrier_to_diffusion_eV": {"r²SCAN+rVV10": 0.99, "rev-vdW-DF2": 0.93, "PBE0-D3(BJ)": 0.87, "r²SCAN": 1.02}, "r²SCAN+rVV10's_medians_with_the_gas's_zero-point_energy_eV": {"permeation": 0.68, "diffusion": 1.0}, "rough_permeability": {"about": "By transition-state theory at each cell's highest top alone: (kT/h) × (q_top/q_gas) × exp(−E/kT) × L²/(3V) ÷ RT. E is the barrier to permeation with no zero-point energy, L the path's repeat and V the cell's volume. q_top is the partition function of the gas's vibrations there, less the lowest, and q_gas the free ideal gas's in a unit volume, both from the bottoms of their wells. Every method takes r²SCAN+rVV10's vibrations. For a dilute gas, the flux through a film is this times the difference in pressure, divided by the thickness. It leaves out other paths and tops, tunnelling, the film's own motion and any change in the film on heating. It's therefore uncertain by a power of ten at best, and by many where the barrier is high, the film is cold or the cells differ.", "median_log10_of_mol_per_m_s_Pa": {"25 °C": {"r²SCAN+rVV10": -25.6, "rev-vdW-DF2": -25.5, "PBE0-D3(BJ)": -23.3, "r²SCAN": -30.4}, "200 °C": {"r²SCAN+rVV10": -21.4, "rev-vdW-DF2": -21.3, "PBE0-D3(BJ)": -19.9, "r²SCAN": -24.4}, "400 °C": {"r²SCAN+rVV10": -19.2, "rev-vdW-DF2": -19.2, "PBE0-D3(BJ)": -18.2, "r²SCAN": -21.4}}, "r²SCAN+rVV10's_in_each_cell": {"25 °C": [-31.4, -28.1, -25.4, -19.7, -25.6], "200 °C": [-25.1, -22.9, -21.2, -17.5, -21.4], "400 °C": [-21.8, -20.3, -19.0, -16.4, -19.2]}}, "by_cell": {"cell 1": {"search": "The potential tried 74 windows and relaxed 33 hops among 28 sites, in 19,577 force calls. The path repeats after 13.9 Å. DFT was run at 3 of its 6 tops, and at 5 of rival paths.", "highest_top": {"energy_above_the_free_gas_eV": {"r²SCAN+rVV10": 1.01, "rev-vdW-DF2": 0.95, "PBE0-D3(BJ)": 0.94, "r²SCAN": 1.25}, "r²SCAN+rVV10": {"it_is": "a converged saddle", "zero-point_energy_above_the_free_gas's_eV": 0.01, "gas's_wavenumbers_per_cm": [80, 110], "nearest_contacts_Å": "Kr···S 3.22, Kr···S 3.23, Kr···S 3.27, Kr···S 3.38, Kr···S 3.43, Kr···S 3.80", "gas's_Bader_charge": -0.01, "from_its_centre_to_the_untouched_film's_nearest_atom_Å": 1.94, "film's_largest_move_Å": "S 1.44", "film's_strain_energy_eV": 0.81, "film's_bonds_changed": "none", "film's_atoms_within_4_Å_of_that_centre": "S 0.96 3.03 0.56; S -3.16 -0.57 -0.39; S 0.08 -3.22 -0.56; S 2.15 -1.83 1.86; S 3.08 0.80 -1.26; S -1.39 0.31 -3.52; Ge 3.05 2.41 0.36"}}, "barrier_to_diffusion_eV": {"r²SCAN+rVV10": 1.18, "rev-vdW-DF2": 1.1, "PBE0-D3(BJ)": 1.1, "r²SCAN": 1.17}, "the_step_across_that_top_in_r²SCAN+rVV10": {"gas's_move_Å": 4.8, "film's_largest_move_Å": 0.9, "smallest_ring_found_that_the_gas_passes_through": "our search found none, but can miss a large one", "top_above_the_minima_on_its_two_sides,_at_the_relaxations'_settings_eV": [0.81, 0.19]}}, "cell 2": {"search": "The potential tried 72 windows and relaxed 32 hops among 27 sites, in 14,944 force calls. The path repeats after 13.5 Å. DFT was run at 5 of its 6 tops, and at 1 of rival paths.", "highest_top": {"energy_above_the_free_gas_eV": {"r²SCAN+rVV10": 0.81, "rev-vdW-DF2": 0.75, "PBE0-D3(BJ)": 0.81, "r²SCAN": 1.07}, "r²SCAN+rVV10": {"it_is": "a structure that was relaxed across the path, where the energy was still rising", "zero-point_energy_above_the_free_gas's_eV": 0.01, "gas's_wavenumbers_per_cm": [60, 120], "nearest_contacts_Å": "Kr···S 3.19, Kr···S 3.24, Kr···S 3.32, Kr···S 3.34, Kr···S 3.47, Kr···S 3.58", "gas's_Bader_charge": -0.01, "from_its_centre_to_the_untouched_film's_nearest_atom_Å": 2.36, "film's_largest_move_Å": "S 0.85", "film's_strain_energy_eV": 0.67, "film's_bonds_changed": "none", "film's_atoms_within_4_Å_of_that_centre": "S -0.11 2.13 2.37; S 0.21 -2.20 -2.37; S 2.50 -2.16 0.27; S -2.95 0.12 1.56; S -0.03 1.31 -3.21; S 2.72 2.34 -0.13; Ge -1.08 -0.64 -3.39; S -2.85 -2.79 -0.23"}}, "barrier_to_diffusion_eV": {"r²SCAN+rVV10": 1.01, "rev-vdW-DF2": 0.93, "PBE0-D3(BJ)": 1.04, "r²SCAN": 1.02}}, "cell 3": {"search": "The potential tried 74 windows and relaxed 29 hops among 17 sites, in 18,724 force calls. The path repeats after 13.8 Å. DFT was run at 2 of its 3 tops, and at 5 of rival paths.", "highest_top": {"energy_above_the_free_gas_eV": {"r²SCAN+rVV10": 0.67, "rev-vdW-DF2": 0.66, "PBE0-D3(BJ)": 0.46, "r²SCAN": 0.95}, "r²SCAN+rVV10": {"it_is": "a converged saddle", "zero-point_energy_above_the_free_gas's_eV": 0.01, "gas's_wavenumbers_per_cm": [50, 100], "nearest_contacts_Å": "Kr···S 3.29, Kr···S 3.30, Kr···S 3.48, Kr···S 3.55, Kr···Ge 3.56, Kr···Ge 3.96", "gas's_Bader_charge": -0.01, "from_its_centre_to_the_untouched_film's_nearest_atom_Å": 1.85, "film's_largest_move_Å": "S 1.76", "film's_strain_energy_eV": 0.67, "film's_bonds_changed": "none", "film's_atoms_within_4_Å_of_that_centre": "S 1.93 -0.07 -2.66; S -0.06 -1.17 3.08; S -1.87 2.14 2.00; S -1.78 0.72 -2.99; Ge -1.90 0.16 3.01; Ge 0.25 0.62 -3.91"}}, "barrier_to_diffusion_eV": {"r²SCAN+rVV10": 0.74, "rev-vdW-DF2": 0.7, "PBE0-D3(BJ)": 0.59, "r²SCAN": 0.76}, "the_step_across_that_top_in_r²SCAN+rVV10": {"gas's_move_Å": 6.3, "film's_largest_move_Å": 0.7, "smallest_ring_found_that_the_gas_passes_through": "Ge₁₄S₁₄", "top_above_the_minima_on_its_two_sides,_at_the_relaxations'_settings_eV": [0.56, 0.74]}}, "cell 4": {"search": "The potential tried 72 windows and relaxed 23 hops among 22 sites, in 12,107 force calls. The path repeats after 20.2 Å. DFT was run at 1 of its 11 tops, and at 1 of rival paths.", "highest_top": {"energy_above_the_free_gas_eV": {"r²SCAN+rVV10": 0.34, "rev-vdW-DF2": 0.3, "PBE0-D3(BJ)": 0.28, "r²SCAN": 0.57}, "r²SCAN+rVV10": {"it_is": "a converged saddle", "zero-point_energy_above_the_free_gas's_eV": 0.01, "gas's_wavenumbers_per_cm": [70, 100], "nearest_contacts_Å": "Kr···S 3.21, Kr···S 3.29, Kr···S 3.35, Kr···S 3.39, Kr···S 3.85, Kr···Ge 4.05", "gas's_Bader_charge": -0.01, "from_its_centre_to_the_untouched_film's_nearest_atom_Å": 2.74, "film's_largest_move_Å": "S 0.55", "film's_strain_energy_eV": 0.28, "film's_bonds_changed": "none", "film's_atoms_within_4_Å_of_that_centre": "S 2.53 -1.94 -0.39; S -2.83 1.13 1.25; S -0.05 3.17 -1.10; S -0.74 -3.31 -0.10; S 2.21 2.67 1.66"}}, "barrier_to_diffusion_eV": {"r²SCAN+rVV10": 0.65, "rev-vdW-DF2": 0.62, "PBE0-D3(BJ)": 0.61, "r²SCAN": 0.67}, "the_step_across_that_top_in_r²SCAN+rVV10": {"gas's_move_Å": 3.9, "film's_largest_move_Å": 0.3, "smallest_ring_found_that_the_gas_passes_through": "Ge₁₂S₁₂", "top_above_the_minima_on_its_two_sides,_at_the_relaxations'_settings_eV": [0.28, 0.36]}}, "cell 5": {"search": "The potential tried 73 windows and relaxed 28 hops among 23 sites, in 19,036 force calls. The path repeats after 13.7 Å. DFT was run at 1 of its 3 tops, and at 0 of rival paths.", "highest_top": {"energy_above_the_free_gas_eV": {"r²SCAN+rVV10": 0.66, "rev-vdW-DF2": 0.65, "PBE0-D3(BJ)": 0.52, "r²SCAN": 0.95}, "r²SCAN+rVV10": {"it_is": "a converged saddle", "zero-point_energy_above_the_free_gas's_eV": 0.01, "gas's_wavenumbers_per_cm": [90, 100], "nearest_contacts_Å": "Kr···S 3.10, Kr···S 3.11, Kr···S 3.21, Kr···Ge 3.72, Kr···S 3.81, Kr···S 3.82", "gas's_Bader_charge": 0.0, "from_its_centre_to_the_untouched_film's_nearest_atom_Å": 2.32, "film's_largest_move_Å": "S 1.18", "film's_strain_energy_eV": 0.55, "film's_bonds_changed": "none", "film's_atoms_within_4_Å_of_that_centre": "S -2.08 -1.87 1.35; S 0.00 3.05 0.60; S 2.13 -1.39 -1.96; Ge -2.42 -0.21 2.81; S -0.48 0.48 3.75; S -2.31 -1.09 -2.84; Ge 2.29 0.50 -3.19"}}, "barrier_to_diffusion_eV": {"r²SCAN+rVV10": 0.99, "rev-vdW-DF2": 0.99, "PBE0-D3(BJ)": 0.87, "r²SCAN": 1.06}, "the_step_across_that_top_in_r²SCAN+rVV10": {"gas's_move_Å": 5.0, "film's_largest_move_Å": 1.4, "smallest_ring_found_that_the_gas_passes_through": "Ge₁₃S₁₄", "top_above_the_minima_on_its_two_sides,_at_the_relaxations'_settings_eV": [0.4, 0.4]}}}, "notes_on_the_results": {"doubts": ["The relaxations from the two sides of cell 2's highest top ended in about the same place, so DFT hasn't shown what it joins.", "At cell 2's highest top, no saddle was accepted, and the energy was still rising along the proposed direction, so that value could be too low or too high."]}, "run_times": ["r²SCAN+rVV10 relaxation and vibrations of the free gas, in VASP (1 atoms): 47 s on 16 vCPUs (AMD EPYC).", "single points in r²SCAN+rVV10, then rev-vdW-DF2, then r²SCAN, then PBE0-D3(BJ), in VASP, 16 runs (1 to 103 atoms): 177 to 8,133 s each on 16 vCPUs (AMD EPYC, Intel Xeon).", "r²SCAN+rVV10 relaxation of the film alone, in VASP, 11 runs (102 atoms): 590 to 2,804 s each on 16 vCPUs (AMD EPYC, Intel Xeon).", "the search for sites and paths with the learned potential PET-MAD-S 1.6, 5 runs (103 atoms): 1,255 to 2,342 s each on 16 vCPUs (AMD EPYC, Intel Xeon).", "r²SCAN+rVV10 relaxation of the gas at a site, in VASP, 18 runs (103 atoms): 470 to 1,537 s each on 16 vCPUs (AMD EPYC, Intel Xeon).", "r²SCAN+rVV10 search for the saddle at a top, in VASP, 25 runs (103 atoms): 1,118 to 6,084 s each on 16 vCPUs (AMD EPYC, Intel Xeon).", "r²SCAN+rVV10 relaxations from both sides of the highest top, in VASP, 7 runs (103 atoms): 2,517 to 6,108 s each on 16 vCPUs (AMD EPYC, Intel Xeon).", "single points in r²SCAN+rVV10, in VASP, 10 runs (102 atoms): 534 to 922 s each on 16 vCPUs (AMD EPYC, Intel Xeon).", "r²SCAN+rVV10 vibrations of the gas in the held film, in VASP, 10 runs (103 atoms): 1,144 to 2,499 s each on 16 vCPUs (AMD EPYC, Intel Xeon)."]}